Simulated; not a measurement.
{"formula": "Ba3SrS4", "space_group": "Cmmm", "property": "spin–orbit splittings at the band edges", "method": {"name": "r²SCAN with spin–orbit coupling", "program": "dft", "known_error": "In our tests on 11 semiconductors with no atom heavier than tellurium, r²SCAN's split-off energies were typically 5% under the measured ones (in Carrier and Wei, arXiv:cond-mat/0403409), while its gaps are usually too narrow, and its spin splittings have had only one test against measurement (Sakano et al., arXiv:1205.3005)."}, "notes": ["The bands, and so the gap, were made self-consistent with spin–orbit coupling, with no atom moved.", "The crystal has an inversion, which with time reversal keeps every level twofold, so no band's spins are split.", "Coordinates of k are in the reciprocal axes of the conventional cell.", "The remaining notes are on the crystal's structure and ground state.", "The gap in r²SCAN+rVV10 is typically 20 to 30% too narrow, by our tests."], "caution": "Some of these results are doubtful; see the notes after them.", "structure": {"cell": {"a": 8.916, "b": 12.602, "c": 4.456}, "sites": [["Ba", "2a", 0, 0, 0], ["Ba", "4f", 0.25, 0.25, 0.5], ["Sr", "2b", 0.5, 0, 0], ["S", "4h", 0.2591, 0, 0.5], ["S", "4i", 0, 0.255, 0]], "relaxed_in": "r²SCAN+rVV10", "starting_structure": "a calculated one from the Alexandria database"}, "values": {"r²SCAN_gap_without_the_coupling_eV": 2.57, "r²SCAN_gap_with_the_coupling_eV": 2.52, "valence_top_at": "Γ", "conduction_bottom_at": "zone-boundary point k = (0, 1, 0.5)", "valence_spin_splitting_meV": 0, "valence_spin_splitting_coefficient_α_eV_Å": 0, "conduction_spin_splitting_meV": 0, "conduction_spin_splitting_coefficient_α_eV_Å": 0}, "ground_state": {"method": "r²SCAN+rVV10", "program": "dft", "energy_above_hull_meV_per_atom": 15, "magnetic_order": "none"}, "notes_on_the_results": {"notes": ["Without the coupling, the valence edge at Γ has three levels within 5.0 meV. With it, the second pair of levels there lies 8.9 meV lower than the first, and the third 147 meV lower. The closest fit to one threefold level has a split-off energy of 143 meV. That doesn't count as a value, since without the coupling another level lies only 219 meV beyond them, and may be among those pairs.", "Without the coupling, the conduction edge isn't a threefold level that lies clear of the other bands, so it gets no split-off energy."]}, "run_times": {"this_property": ["r²SCAN single point, 2 runs (8 atoms): 7 s (45 k-points) and 9 s (144 k-points) on 4 vCPUs (AMD EPYC).", "r²SCAN single point with band energies, 2 runs (8 atoms, 45 k-points): 13 s (bands at 63 k-points) and 22 s (bands at 16 k-points) on 4 vCPUs (AMD EPYC).", "r²SCAN+SOC single point with band energies (8 atoms, 45 k-points, with a search for the band edges over many further k-points): 9 s on 16 vCPUs (AMD EPYC).", "Together these used 5.8 vCPU-minutes."]}}